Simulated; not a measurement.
{"formula": "CoNiZnGe", "space_group": "F-43m", "property": "orbital make-up of the electronic states", "method": {"name": "r²SCAN, with Löwdin's projections of the states", "program": "our DFT code", "known_error": "In our tests on 61 crystals, our DFT code and VASP agreed within 0.05 eV on a centre and 1 point on a share nine times in ten, but another choice of orbitals often changes a share by 10 to 60% of itself, and typically moves a centre by 0.1 eV, or by 0.3 for an early metal's d and 0.7 for a metal's p."}, "notes": ["Our DFT code projects the states on free atoms' orbitals, made orthogonal by Löwdin's method, and our own script averages over energy, so counts and shares are approximate.", "A shell's centre is the mean energy of the middle 80% of its filled states, over all its element's atoms, and its marks are the means around their 10% and 90% points. Its count includes its share of the bonds, so a formally empty shell has one too.", "In our tests against measurement (in arXiv:1505.05245 and arXiv:2007.11150), r²SCAN put the d states of Zn and Cd 1.6 to 3.2 eV too high.", "Energies are from the Fermi level, and states are counted down to −12 eV, or −17 for Zn 3d, Ge 4s and Ge 4p. A shell may have gaps between its marks, so its centre is a mean and needn't be a level. Weight in a distant band can pull a mark far out, and the centre too.", "Densities of states are of both spins, and are converged to about 5%, except beside narrow peaks and in dips. Those at the Fermi level are averaged over about 0.1 eV, so beside a steep edge they take in its tail.", "The rest of the states lies in shells that aren't named, such as most elements' outer s, or in no orbital, as between the atoms. Most metals' empty p shells aren't projected on, so their neighbours' counts and shares take in part of that weight.", "The remaining notes are on the crystal's structure and ground state.", "r²SCAN puts the magnetic metals Cr, Fe and Co too low in energy beside many of their compounds, so one that has been made can seem unstable, most of all where that element is among its competing phases.", "r²SCAN can give a metal moments that are too large, or that the real one lacks, and can choose the wrong order."], "structure": {"cell": {"a": 5.742}, "sites": [["Co", "4a", 0, 0, 0], ["Ni", "4b", 0.5, 0.5, 0.5], ["Zn", "4c", 0.25, 0.25, 0.25], ["Ge", "4d", 0.75, 0.75, 0.75]], "relaxed_in": "r²SCAN", "starting_structure": "a calculated one from the Alexandria database"}, "values": {"filled_shells": {"Co 3d": {"electrons_per_atom": 8.0, "centre_eV": -2.27, "lower_mark_eV": -4.4, "upper_mark_eV": -0.9}, "Ni 3d": {"electrons_per_atom": 9.0, "centre_eV": -2.38, "lower_mark_eV": -4.2, "upper_mark_eV": -1.3}, "Zn 3d": {"electrons_per_atom": 10.0, "centre_eV": -7.91, "lower_mark_eV": -8.2, "upper_mark_eV": -7.1}, "Ge 4s": {"electrons_per_atom": 1.5, "centre_eV": -10.18, "lower_mark_eV": -12.0, "upper_mark_eV": -5.3}, "Ge 4p": {"electrons_per_atom": 3.5, "centre_eV": -4.89, "lower_mark_eV": -8.1, "upper_mark_eV": -1.5}}, "states_at_the_fermi_level_per_eV_per_atom": 0.26, "mean_states_per_eV_per_atom_in_ranges_from_the_fermi_level": {"−1.5 to 0 eV": 0.76, "−0.3 to 0 eV": 0.3, "0 to 0.3 eV": 0.24, "0 to 1.5 eV": 0.42}, "shares_at_the_fermi_level_percent": {"Co 3d": 38, "Ni 3d": 21, "Ge 4p": 21, "Ge 4s": 4, "Zn 3d": 1, "the rest": 15}, "states_at_the_fermi_level_per_eV_per_atom_of_its_element": {"Co 3d": 0.39, "Ni 3d": 0.22, "Zn 3d": 0.012, "Ge 4s": 0.04, "Ge 4p": 0.21}}, "ground_state": {"method": "r²SCAN", "program": "our DFT code", "energy_above_hull_meV_per_atom": 51, "magnetic_order": "ferromagnetic"}, "notes_on_the_results": {"notes": ["Within 1.5 eV of the Fermi level the density of states, per eV and atom and averaged over about 0.1 eV, is highest (1.49) at −1.25 eV. It stays above half of that from −2.83 to −0.93 eV, which reaches beyond those 1.5 eV. Within 1.5 eV of the Fermi level it is lowest (0.22) at +0.30 eV."]}, "run_times": {"this_property": ["Our DFT code, r²SCAN single point with density of states (4 atoms, 11×11×11 k-mesh, 20×20×20 k-mesh for the density of states, spin-polarised): 2.2 min on 4 vCPUs (Intel Xeon)."]}}